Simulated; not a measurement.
{"formula": "CaLa8Co4", "space_group": "C2/m", "property": "electric field gradients and quadrupole couplings", "method": {"name": "r²SCAN", "program": "dft", "known_error": "In our tests on 74 crystals, 83 quadrupole couplings of various elements lay typically 10% from the measured ones, and within 25% four times in five, though small ones can be far off."}, "notes": ["The gradients are for atoms at rest. Vzz is the tensor's principal value of largest size. A coupling is the size of eQVzz/h, for the isotope's tabulated quadrupole moment Q (Stone, IAEA, INDC(NDS)-0833, 2021). A site's number counts its element's sites in the structure's order.", "The remaining notes are on the crystal's structure and ground state.", "r²SCAN puts the magnetic metals Cr, Fe and Co too low in energy beside many of their compounds, so one that has been made can seem unstable, most of all where that element is among its competing phases."], "structure": {"cell": {"a": 20.121, "b": 4.048, "c": 13.932, "beta": 132.91}, "sites": [["Ca", "2a", 0, 0, 0], ["La", "4i", 0.0507, 0, 0.7358], ["La", "4i", 0.2875, 0, 0.9265], ["La", "4i", 0.3462, 0, 0.6498], ["La", "4i", 0.353, 0, 0.4037], ["Co", "4i", 0.1444, 0, 0.4715], ["Co", "4i", 0.3365, 0, 0.1828]], "relaxed_in": "r²SCAN", "starting_structure": "a calculated one from the Alexandria database"}, "values": {"sites": {"Ca": {"Vzz_1e21_V_per_m2": -0.96, "asymmetry": 0.1, "isotope": "43Ca", "quadrupole_coupling_size_MHz": 0.948, "highest_NQR_line_MHz": 0.203}, "La1": {"Vzz_1e21_V_per_m2": -4.07, "asymmetry": 0.41, "isotope": "139La", "quadrupole_coupling_size_MHz": 20.3, "highest_NQR_line_MHz": 4.28}, "La2": {"Vzz_1e21_V_per_m2": -5.46, "asymmetry": 0.38, "isotope": "139La", "quadrupole_coupling_size_MHz": 27.2, "highest_NQR_line_MHz": 5.75}, "La3": {"Vzz_1e21_V_per_m2": -5.09, "asymmetry": 0.78, "isotope": "139La", "quadrupole_coupling_size_MHz": 25.3, "highest_NQR_line_MHz": 5.08}, "La4": {"Vzz_1e21_V_per_m2": -3.51, "asymmetry": 0.71, "isotope": "139La", "quadrupole_coupling_size_MHz": 17.5, "highest_NQR_line_MHz": 3.54}, "Co1": {"Vzz_1e21_V_per_m2": -5.96, "asymmetry": 0.44, "Vzz_axis": "towards a neighbouring La", "isotope": "59Co", "quadrupole_coupling_size_MHz": 60.5, "highest_NQR_line_MHz": 12.7}, "Co2": {"Vzz_1e21_V_per_m2": -5.73, "asymmetry": 0.49, "Vzz_axis": "towards a neighbouring La", "isotope": "59Co", "quadrupole_coupling_size_MHz": 58.2, "highest_NQR_line_MHz": 12.2}}}, "ground_state": {"method": "r²SCAN", "program": "dft", "energy_above_hull_meV_per_atom": 82, "magnetic_order": "none"}, "notes_on_the_results": {"notes": ["By Löwdin's projections, Co1's d orbitals hold 8.02 electrons, and dxy + dx²−y² − (dxz + dyz)/2 − dz² is +0.01, with z along the axis of Vzz; Co2's d orbitals hold 8.02 electrons, and dxy + dx²−y² − (dxz + dyz)/2 − dz² is +0.02, with z along the axis of Vzz. These counts move charge from anions to cations, so they compare only between sites with like neighbours, and to about 0.03 electron. A positive imbalance makes Vzz more positive, but uneven p orbitals, which aren't counted, often outweigh it.", "At Ca, La1, La2, La3 and La4, a coarser mesh of k-points may change the gradient by up to a quarter, or by 0.04 × 10²¹ V/m² where it is small."]}, "run_times": {"this_property": ["r²SCAN single point with electric field gradients, 2 runs (13 atoms): 25 s (240 k-points) and 42 s (540 k-points) on 16 vCPUs (AMD EPYC).", "r²SCAN single point (13 atoms, 240 k-points): 33 s on 16 vCPUs (AMD EPYC).", "Together these used 27 vCPU-minutes."]}}